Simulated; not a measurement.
{"formula": "NaBa3Ir2O9", "space_group": "P6_3/mmc", "property": "relaxed structure and formation energy", "method": {"name": "r²SCAN", "program": "dft", "known_error": "On oxides and halides in our tests, it missed measured formation enthalpies by 0.07 eV per atom and volumes by 1% on average. Its competing phases and elements may have used any of our builds. Put on one zero, their energies agreed within 0.13 meV per atom in nine of ten, but about one magnetic run in fifty ended in another state."}, "notes": ["The values with spin–orbit coupling rest on a further run, with no atom moved and the spins started along c. All the others leave it out.", "The hull is built from a list of measured and predicted phases of these elements, in the same method. Most of those were relaxed by a learned potential and then loosely by DFT, which in a few left the potential's cell as it was.", "In our tests the cohesive energies of 22 transition metals missed by 0.4 eV per atom on average, and a compound carries its elements' errors in proportion.", "A label such as Ba1 counts that element's sites, in the structure's order.", "The formation energy is relative to bcc Na, bcc Ba, fcc Ir and O₂ molecules.", "Its two gaps alone don't show whether spin–orbit coupling has inverted the bands.", "With spin–orbit coupling a gap in r²SCAN is usually too narrow, unless the bands are inverted, so it needn't be nearer the real one than the gap without.", "The magnetic orders were compared without spin–orbit coupling, which is strong on Ir, and can change which is lowest.", "r²SCAN can choose the wrong magnetic order, or give one to a crystal that really has none."], "caution": "Some of these results are doubtful; see the notes after them.", "values": {"formation_energy_eV_per_atom": -1.969, "energy_above_hull_meV_per_atom": 0, "cohesive_energy_eV_per_atom": 5.1, "band_gap_eV": 0.33, "gap_is_direct": false, "least_direct_gap_eV": 0.44, "density_g_per_cm3": 7.37, "volume_Å3_per_atom": 14.46, "magnetic_order": "antiferromagnetic", "kind_of_order_is_decided_in_this_method": true, "net_moment_μB_per_formula_unit": 0.0, "formation_energy_with_spin_orbit_eV_per_atom": -1.976, "band_gap_with_spin_orbit_eV": 0.2, "dimensions_of_bonding": 3, "is_polar": false, "nearest_neighbours_Å": {"Ir–O": 1.88, "Na–O": 2.23, "Ba–O": 2.94}, "neighbours": {"Na": "6 O at 2.23 Å [NaO₆ octahedron]", "Ba1": "12 O (6 at 2.94 and 6 at 2.95 Å) [BaO₁₂ anticuboctahedron]", "Ba2": "12 O (9 at 2.95 and 3 at 3.01 Å) [BaO₁₂ cuboctahedron]", "Ir": "6 O (3 at 1.88 and 3 at 2.06 Å) [IrO₆ octahedron, angles 84 to 94°]", "O1": "2 Ir at 2.06 Å (79° apart) and 4 Ba at 2.95 Å", "O2": "1 Ir at 1.88 Å, 1 Na at 2.23 Å and 4 Ba (1 at 2.94, 2 at 2.95 and 1 at 3.01 Å)"}, "shortest_distances_of_other_pairs_Å": {"Ir–Ir": 2.61, "Ba–Ir": 3.55, "Na–Ba": 3.6}, "lowest_mixture_of_other_formulas": [{"formula": "Ba2IrO5", "space_group": "Pnma", "share_of_atoms": 0.64, "formation_energy_eV_per_atom": -2.066, "structure_is_from": "Alexandria"}, {"formula": "Na3IrO4", "space_group": "C2/m", "share_of_atoms": 0.16, "formation_energy_eV_per_atom": -1.464, "structure_is_from": "our own calculations"}, {"formula": "NaBa4Ir2O9", "space_group": "P321", "share_of_atoms": 0.107, "formation_energy_eV_per_atom": -2.131, "structure_is_by_analogy": true}, {"formula": "Ba2Ir3O9", "space_group": "I23", "share_of_atoms": 0.093, "formation_energy_eV_per_atom": -1.595, "structure_is_from": "the Materials Project"}], "energy_above_that_mixture_meV_per_atom": -36}, "measured": ["Measured at an unlisted temperature: a = 5.866 Å and c = 14.596 Å (Kim et al., Journal of Solid State Chemistry 177, 1493, 2004; COD 1536637). The relaxed volume is 0.3% smaller. In the measured cell, the relaxed fractional coordinates put every atom within 0.06 Å of its measured place.", "Measured: volume 14.50 Å³/atom (diffraction)."], "structure": {"cell": {"a": 5.9, "c": 14.39}, "sites": [["Na", "2a", 0, 0, 0], ["Ba", "2b", 0, 0, 0.25], ["Ba", "4f", "1/3", "2/3", 0.0888], ["Ir", "4f", "1/3", "2/3", 0.6594], ["O", "6h", 0.5111, 0.0222, 0.25], ["O", "12k", 0.1784, 0.3568, 0.5894]], "relaxed_in": "r²SCAN", "before_relaxation": {"source": "a calculated one from the Materials Project", "space_group": "C2/c", "cell": {"a": 5.981, "b": 10.313, "c": 14.874, "beta": 92.2}, "sites": [["Na", "4a", 0, 0, 0], ["Ba", "4e", 0, 0.0014, 0.25], ["Ba", "8f", 0.006, 0.334, 0.5847], ["Ir", "8f", 0.0159, 0.3318, 0.1574], ["O", "4e", 0, 0.4813, 0.25], ["O", "8f", 0.0315, 0.1743, 0.0907], ["O", "8f", 0.2025, 0.4081, 0.4231], ["O", "8f", 0.2225, 0.2583, 0.2604], ["O", "8f", 0.2381, 0.0919, 0.9021]]}}, "notes_on_the_results": {"notes": ["DFT reaches this structure both by itself and after a learned potential has taken the relaxation's first steps. No distortion of lower symmetry was looked for, except any that an order of spins or orbitals brings, so the crystal may be unstable against one.", "The crystal's relaxation began in space group C2/c with 30 atoms in the primitive cell, and ended within 0.03 Å of the higher symmetry of space group P6_3/mmc.", "Through its 6 O, Na shares faces with 8 Ba, and corners with 6 Ir. Through its 12 O, Ba1 shares faces with 2 Na, 6 Ba and 6 Ir, and corners with 12 Ba. Through its 12 O, Ba2 shares faces with 3 Na, 7 Ba and 4 Ir, and corners with 9 Ba and 3 Ir. Through its 6 O, Ir shares faces with 7 Ba and 1 Ir, and corners with 3 Na and 3 Ba.", "Another structure of this formula, one from the Materials Project in space group C2/c, is level with the crystal, and has nearly the same volume.", "The relaxed crystal is itself among the listed phases, one from the Materials Project, and the Materials Project or the COD lists a sample in its space group.", "Against the structure on which the magnetic orders were first compared, the lowest one's relaxation shifts atoms by up to 0.06 Å.", "The band gap is indirect, from K to L. The least direct gap lies at a point near k = (0.41, 0.18, 0). Here k is in the reciprocal axes of the conventional cell.", "Without a U, the gap in r²SCAN of a compound with moments on an open d shell can be several times too narrow."]}, "run_times": {"relaxation_and_ground_state": ["The learned potential PET-MAD, first guess at the structure, which DFT may not use (30 atoms): 21 s on 4 vCPUs (AMD EPYC).", "r²SCAN single point, 15 runs: from 10 s (30 atoms, 75 k-points, light settings) to 74 s (60 atoms, 54 k-points, spin-polarised, light settings) on 16 vCPUs, summing to 7.9 min.", "r²SCAN relaxation, 7 runs (30 atoms, spin-polarised): from 40 s (96 k-points, 7 steps) to 79 s (240 k-points, 2 steps) on 16 vCPUs (AMD EPYC), summing to 7.2 min.", "r²SCAN single point with band energies, 4 runs (30 atoms, spin-polarised): from 22 s (32 k-points, bands at 11 k-points) to 90 s (96 k-points, bands at 108 k-points) on 16 vCPUs (AMD EPYC), summing to 3.8 min.", "r²SCAN+SOC single point with band energies, 2 runs (30 atoms, 32 k-points): 68 s (bands at 11 k-points) and 86 s (with a search for the band edges over many further k-points) on 16 vCPUs (AMD EPYC).", "Together these used 5.8 vCPU-hours."]}}